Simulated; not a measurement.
{"title": "On fluorinated α-Al₂O₃(0001), with 15.3 F per nm², NbCl₅ hands one Cl to one Al atom, and leaves with one of the surface's halogen atoms", "sort": "barrier of a ligand exchange", "process": "A model of a step in thermal atomic layer etching. Materials and reagents are varied systematically, so this pair needn't be a known or workable etch.", "equation": "F* + NbCl₅ → Cl* + NbFCl₄", "notation": "A star marks what is bound to the surface. Each gas is the one written molecule, though some would condense or form dimers, as those of Al and Ga do strongly.", "surface": "fluorinated α-Al₂O₃(0001), with 15.3 F per nm². The reacting atom is one of the top Al atoms, chosen for its bonds to F. It starts with 3 O and 3 F as neighbours, of which no F is terminal. Only paths that hand the ligand to that atom were searched.", "series": [{"series": "On fluorides and fluorinated surfaces, NbCl₅ hands one Cl to a metal atom, and leaves with one of the surface's halogen atoms", "what_changes": "the surface", "here": "fluorinated α-Al₂O₃(0001), with 15.3 F per nm²"}, {"series": "On surfaces of Al₂O₃ that end in a halide, NbCl₅ hands one Cl to a metal atom, and leaves with one of the surface's halogen atoms", "what_changes": "the face or the site", "here": "fluorinated α-Al₂O₃(0001), with 15.3 F per nm²"}, {"series": "On fluorinated α-Al₂O₃(0001), with 15.3 F per nm², a reagent hands one Cl to one Al atom, and leaves with one of the surface's halogen atoms", "what_changes": "the reagent", "here": "NbCl₅"}], "method": {"slab": "The slab was cut from the bulk crystal, with 4 Al–O₃–Al layers, of which the lowest is held. Each outer Al and its three O were replaced by three F. Its back has the same ending, which is held too. For this record DFT relaxed all but the 28 held atoms of the slab's 126 (Al₄₂O₄₂F₄₂), in a periodic cell of 12.58 by 12.58 Å at 120° (1.37 nm²) that is 25 Å high.", "dft": "Plane-wave PAW DFT, with a cutoff of 570 eV (around which the plane waves fade out), the Γ point alone, Gaussian smearing of 0.02 eV and a dipole correction. Each gas is one molecule in a box, at the same cutoff. Structures were converged on r²SCAN+rVV10's own forces, to 0.03 eV/Å unless a doubt says otherwise, by our optimiser, in which a learned potential only chooses the next point. Each energy is then a single point with a search for lower electronic states, magnetic ones included. The values in HSE06-D3(BJ), rev-vdW-DF2, RPBE and ωB97M-V are such single points on r²SCAN+rVV10's structures, and not those methods' own minima or saddles. RPBE has no dispersion term, so can put a state that dispersion binds, as it does a large adsorbed molecule, far too high.", "search": "Paths were searched with the potential PET-MAD (PET-MAD-S 1.6, learned from r²SCAN without spin), with D3(BJ) added. From 80 choices of reacting atoms it relaxed 205 poses with the bonds half made, tried to climb from 36 of them to saddles, and drove the bonds from 20 other starts, and found 33 paths, repeats included. The choices were of these sorts: Nb goes to a bridging F of the same Al atom; Nb goes to a bridging F that isn't bonded to that Al atom. 4 of the lowest paths were then tried in DFT. The record gives one that runs downhill from the gas if there is one, and otherwise the lowest, preferring those without side reactions. Each saddle has a negative curvature in DFT, and was followed down on both sides. A lower path, or another reaction altogether, may exist. Any barrier between the gas and the path's start wasn't searched for in DFT. Where a path's products lie above its saddle, it was ranked mostly by their energy in the potential. The potential also searched for deeper bound states, from about 30 starts in which the ligand had already passed. In r²SCAN+rVV10, none had a rise to the products over 0.1 eV above the path's largest.", "zero_point_terms": "They are harmonic, from the vibrations of 18 atoms at and around the reacting bonds, with all the others held.", "warnings": "The optimiser's points go through the program's interface for dynamics, which can warn of a trajectory's energy whenever the search jumps to an unrelated structure. A real change of electronic state at a given structure shows against its single point, and is then listed as a doubt."}, "known_errors": ["This sort missed our check against the temperatures at which chlorosilanes begin to exchange Cl for F on fluoride powders, which tests only an order. Over 14 cases, the path's highest point over the free reagent in r²SCAN+rVV10 put 16 of 22 like pairs (73%) in the measured order, where the mark was 75% and chance gives 50%. No other reagent or sort of surface was tested. Si(CH₃)₄, which doesn't react, lay above SiCl₄ on 5 of the 5 fluorides that have both values, where the mark was 5 of 6. No single step's measured barrier was found.", "A search with twice the effort and another seed led DFT to a highest saddle or a product over 0.1 eV lower in 8 of 28 repeated cases (by up to 1.19 eV), and to another sort of outcome in 3. On bare oxides alone, it found a lower one in 4 of 7. A finer k-mesh changed 14 cases' energies by 0.003 eV on average (0.4% of their mean size), and by at most 0.01.", "Molecules and crystals passed our check of the changes between like cases, against measured or tabulated enthalpies, which include the vibrations that these energies lack. r²SCAN+rVV10's mean errors, with their shares of the enthalpies' mean size, were 0.17 eV (5%) for 19 sublimations of halides, 0.10 eV (9%) for 13 gaseous dimers and adducts, 0.31 eV (33%) for 9 gas reactions that each exchange two to four F for Cl (half of it from InF₃ alone) and 0.33 eV (35%) for 4 reactions that form gaseous acetylacetonates. In the first two groups its values mostly lie above the enthalpies. On r²SCAN+rVV10's structures the four shares were 4, 8, 50 and 52% in HSE06-D3(BJ); 11, 10, 39 and 46% in rev-vdW-DF2; 43, 42, 41 and 53% in RPBE; 4, 5, 35 and 24% in ωB97M-V.", "Energies are electronic ones, extrapolated to no smearing, with no zero-point, thermal or entropy terms and no spin–orbit coupling. They hold for this slab and coverage, and the slab's size wasn't varied for this case."], "doubts": ["Its metal atoms are sixfold, under a closed layer of bridging F, so it's probably far less reactive than a rough fluorinated surface.", "Some of these results are doubtful; see the notes after them."], "reacting_bonds": {"site_and_mechanism": "Nb goes to a bridging F of the same Al atom", "bonds_to_form": ["Cl132–Al104", "Nb127–F113"], "bonds_to_break": ["Nb127–Cl132"], "bonds_free_to_break_or_stay": ["F113–Al95", "F113–Al104"]}, "outcome": "One saddle was found on the path. After that the atoms had to be dragged into the product's bonding, and fell out of it when they were let go, so the path's end is no minimum. The path's end lies 1.00 eV above the saddle, so the whole step needs more than its barrier. The step's largest rise is from the path's start to the products apart.", "values": [{"quantity": "barrier, for a part of the step", "definition": "The energy of the saddle less that of the path's start.", "eV": {"r²SCAN+rVV10": 1.97, "HSE06-D3(BJ)": 2.09, "rev-vdW-DF2": 1.83, "RPBE": 1.98, "ωB97M-V": 1.88}, "agreement": "The slab's 4 methods with dispersion span 0.26 eV, or 13% of r²SCAN+rVV10's value.", "zero_point_term_to_add_eV": {"r²SCAN+rVV10": -0.02}}, {"quantity": "saddle's energy from the gas, for a part of the step", "definition": "The energy of the saddle less that of the reactants apart. It's negative where the saddle lies below the gas's level.", "eV": {"r²SCAN+rVV10": 1.6, "HSE06-D3(BJ)": 1.53, "rev-vdW-DF2": 1.54, "RPBE": 2.33, "ωB97M-V": 1.47}, "agreement": "The slab's 4 methods with dispersion agree on the sign, and span 0.13 eV, or 8% of r²SCAN+rVV10's value. RPBE, without dispersion, has the same sign as r²SCAN+rVV10.", "zero_point_term_to_add_eV": {"r²SCAN+rVV10": -0.01}}, {"quantity": "largest rise", "definition": "Each method's own largest rise from one state to a later one, between the reactants and the products, among the states that it calculated. In r²SCAN+rVV10 it's from the path's start to the products apart.", "eV": {"r²SCAN+rVV10": 2.99, "HSE06-D3(BJ)": 3.11, "rev-vdW-DF2": 2.58, "RPBE": 2.33, "ωB97M-V": 2.88}, "agreement": "The slab's 4 methods with dispersion span 0.53 eV, or 18% of r²SCAN+rVV10's value.", "zero_point_term_to_add_eV": {"r²SCAN+rVV10": -0.04}}, {"quantity": "adsorption energy", "definition": "The energy of the path's start less that of the reactants apart. It's negative where the gas binds, before it reacts. Only places near the reacting sites were searched.", "eV": {"r²SCAN+rVV10": -0.37, "HSE06-D3(BJ)": -0.55, "rev-vdW-DF2": -0.3, "RPBE": 0.35, "ωB97M-V": -0.42}, "agreement": "The slab's 4 methods with dispersion agree on the sign, and span 0.25 eV, or 68% of r²SCAN+rVV10's value. RPBE, without dispersion, has the opposite sign to r²SCAN+rVV10.", "zero_point_term_to_add_eV": {"r²SCAN+rVV10": 0.01}}, {"quantity": "reaction energy", "definition": "The energy of the products apart less that of the reactants apart. It's negative where the step releases energy. The surface after was relaxed from this path's end, and may not be in its lowest form.", "eV": {"r²SCAN+rVV10": 2.62, "HSE06-D3(BJ)": 2.56, "rev-vdW-DF2": 2.28, "RPBE": 1.7, "ωB97M-V": 2.46}, "agreement": "The slab's 4 methods with dispersion agree on the sign, and span 0.34 eV, or 13% of r²SCAN+rVV10's value. RPBE, without dispersion, has the same sign as r²SCAN+rVV10.", "zero_point_term_to_add_eV": {"r²SCAN+rVV10": -0.03}}, {"quantity": "reaction energy once the surface has settled", "definition": "The same equation's energy, with the surface after in the lowest form that a separate search found for the ligand on that atom. It was relaxed by DFT, at a cutoff of 570 eV throughout, and no path to it was calculated. This record's doubts don't cover that form.", "eV": {"r²SCAN+rVV10": 0.9, "rev-vdW-DF2": 0.88, "RPBE": 1.03, "HSE06-D3(BJ)": 0.81, "ωB97M-V": 0.79}, "agreement": "The slab's 4 methods with dispersion agree on the sign, and span 0.11 eV, or 12% of r²SCAN+rVV10's value. RPBE, without dispersion, has the same sign as r²SCAN+rVV10."}], "notes": ["Where two minima follow each other on the path, the saddle between them wasn't located. They can differ in conformation or in bonding.", "No rate is given, since the barrier or the vibrations that were calculated don't support one."], "states": {"about": "All of these are r²SCAN+rVV10's, unless a key names another method. An atom's number is its place in the cell, and a bonded neighbour is any atom within about 1.3 times the sum of the covalent radii, which at a saddle can be a mere contact. Energies count from the surface before the step, with any arriving gas far away. An imaginary wavenumber is from DFT's curvature along a direction that the optimiser's model gave, so its size is a lower limit. A slab's gap and edges are those of the whole thin slab at its k-points, surface states and underside included, so they aren't the material's own. Where a molecule has no bound empty level, its LUMO is a state of its box. The dipole is the whole cell's, and is positive where its positive end is on top.", "in_order": [{"state": "the surface before the step", "is": "a minimum", "lengths_Å": {"F113–Al95": 1.85, "F113–Al104": 1.76}, "bonded_neighbours_Å": {"Al95": "F110 1.84, F113 1.85, F119 1.85, O81 1.88, O73 1.88, O88 1.88", "Al104": "F113 1.76, F116 1.76, F120 1.76, O79 1.92, O74 1.92, O73 1.92", "F113": "Al104 1.76, Al95 1.85"}, "bader_charges_e": {"Al95": 2.62, "Al104": 2.62, "F113": -0.89}, "gap_eV": {"r²SCAN+rVV10": 7.71, "HSE06-D3(BJ)": 8.7}, "band_edges_from_the_vacuum_eV": {"r²SCAN+rVV10": {"highest_filled": -9.32, "lowest_empty": -1.61}, "HSE06-D3(BJ)": {"highest_filled": -10.19, "lowest_empty": -1.5}}, "dipole_e_Å": -0.04}, {"state": "the arriving gas", "is": "a molecule of NbCl₅", "lengths_Å": {"Nb127–Cl132": 2.27}, "bonded_neighbours_Å": {"Nb127": "Cl131 2.27, Cl130 2.27, Cl132 2.27, Cl129 2.32, Cl128 2.32", "Cl132": "Nb127 2.27"}, "bader_charges_e": {"Nb127": 2.41, "Cl132": -0.47}, "homo_lumo_gap_eV": {"r²SCAN+rVV10": 3.18, "HSE06-D3(BJ)": 4.05}}, {"state": "the path's start", "is": "a minimum", "energy_eV": -0.37, "lengths_Å": {"Cl132–Al104": 3.84, "Nb127–F113": 3.67, "Nb127–Cl132": 2.31, "F113–Al95": 1.85, "F113–Al104": 1.76}, "bonded_neighbours_Å": {"Al95": "F110 1.84, F119 1.84, F113 1.85, O81 1.88, O73 1.88, O88 1.88", "Al104": "F116 1.76, F120 1.76, F113 1.76, O74 1.92, O73 1.92, O79 1.92", "F113": "Al104 1.76, Al95 1.85", "Nb127": "Cl131 2.24, Cl129 2.31, Cl132 2.31, Cl128 2.31, Cl130 2.31", "Cl132": "Nb127 2.31"}, "bader_charges_e": {"Al95": 2.62, "Al104": 2.62, "F113": -0.9, "Nb127": 2.41, "Cl132": -0.49, "sum over the atoms from the gas": 0.03}, "gap_eV": {"r²SCAN+rVV10": 2.8, "HSE06-D3(BJ)": 3.69}, "dipole_e_Å": 0.13}, {"state": "the saddle", "is": "a saddle", "energy_eV": 1.6, "lengths_Å": {"Cl132–Al104": 2.2, "Nb127–F113": 2.7, "Nb127–Cl132": 2.67, "F113–Al95": 2.35, "F113–Al104": 1.7}, "angles_deg": {"Nb127–Cl132–Al104": 92, "F113–Al104–Cl132": 97, "Cl132–Nb127–F113": 66, "Al95–F113–Nb127": 129, "Al104–F113–Nb127": 105}, "imaginary_wavenumber_per_cm": 77, "bonded_neighbours_Å": {"Al95": "O73 1.76, O81 1.84, O88 1.85, F110 1.86, F119 1.89, F113 2.35", "Al104": "F116 1.67, F120 1.67, F113 1.70, Cl132 2.20", "F113": "Al104 1.70, Al95 2.35", "Nb127": "Cl131 2.23, Cl130 2.23, Cl128 2.26, Cl129 2.27, Cl132 2.67", "Cl132": "Al104 2.20, Nb127 2.67"}, "bader_charges_e": {"Al95": 2.61, "Al104": 2.61, "F113": -0.89, "Nb127": 2.42, "Cl132": -0.73}, "gap_eV": {"r²SCAN+rVV10": 1.49, "HSE06-D3(BJ)": 2.68}, "dipole_e_Å": 1.45, "other_bonds_since_the_reactants": "O73–Al104, O74–Al104 and O79–Al104 parted"}, {"state": "intermediate 1", "is": "a minimum", "energy_eV": 1.5, "lengths_Å": {"Cl132–Al104": 2.15, "Nb127–F113": 2.22, "Nb127–Cl132": 2.81, "F113–Al95": 2.96, "F113–Al104": 1.73}, "other_bonds_since_the_reactants": "O73–Al104, O74–Al104 and O79–Al104 parted"}, {"state": "the path's end", "is": "no minimum, but the point to which the atoms were dragged", "energy_eV": 2.6, "lengths_Å": {"Cl132–Al104": 2.05, "Nb127–F113": 1.85, "Nb127–Cl132": 5.83, "F113–Al95": 7.49, "F113–Al104": 5.62}, "other_bonds_since_the_reactants": "Al104–F114 formed, and O73–Al104, O74–Al104, O79–Al104 and Al92–F114 parted"}, {"state": "the surface after the step", "is": "a minimum", "lengths_Å": {"Cl132–Al104": 2.05}, "bonded_neighbours_Å": {"Al95": "O73 1.75, O81 1.82, O88 1.86, F119 1.86, F110 1.86", "Al104": "F116 1.69, F120 1.71, F114 1.78, Cl132 2.05", "Cl132": "Al104 2.05"}, "bader_charges_e": {"Al95": 2.61, "Al104": 2.59, "Cl132": -0.8}, "gap_eV": {"r²SCAN+rVV10": 6.49, "HSE06-D3(BJ)": 7.53}, "band_edges_from_the_vacuum_eV": {"r²SCAN+rVV10": {"highest_filled": -8.23, "lowest_empty": -1.74}, "HSE06-D3(BJ)": {"highest_filled": -9.15, "lowest_empty": -1.62}}, "dipole_e_Å": 0.34, "other_bonds_since_the_reactants": "Al104–F114 formed, and O73–Al104, O74–Al104, O79–Al104 and Al92–F114 parted"}, {"state": "the leaving gas", "is": "a molecule of NbCl₄F", "lengths_Å": {"Nb127–F113": 1.87}, "bonded_neighbours_Å": {"F113": "Nb127 1.87", "Nb127": "F113 1.87, Cl128 2.27, Cl129 2.27, Cl131 2.27, Cl130 2.32"}, "bader_charges_e": {"F113": -0.61, "Nb127": 2.54}, "homo_lumo_gap_eV": {"r²SCAN+rVV10": 3.64, "HSE06-D3(BJ)": 4.54}}]}, "structures": {"about": "Positions in Å of the reacting groups and the atoms that hold them, with the vacuum along +z. The minima and saddles are r²SCAN+rVV10's. The slab is periodic in its plane, so two bonded atoms may be printed a cell apart.", "the path's start": "O73 1.11 0.96 10.24; O74 0.28 -1.44 10.24; O79 -1.39 0.48 10.24; O81 3.87 1.67 10.24; O88 3.10 -1.07 10.24; Al95 2.70 0.52 11.15; Al104 0.00 0.00 11.48; F110 2.56 1.96 12.30; F113 1.52 -0.32 12.31; F114 -2.97 1.24 12.31; F116 -1.03 -1.15 12.30; F119 4.01 -0.08 12.30; F120 -0.48 1.47 12.31; Nb127 2.25 -0.93 15.86; Cl128 1.65 -3.07 15.24; Cl129 2.85 1.26 15.41; Cl130 4.40 -1.50 15.24; Cl131 2.26 -1.02 18.09; Cl132 0.09 -0.31 15.31", "the saddle": "O73 1.16 0.99 10.24; O74 0.29 -1.50 10.24; O79 -1.45 0.51 10.22; O81 3.90 1.69 10.22; O88 3.09 -1.08 10.25; Al95 2.69 0.55 11.01; Al104 -0.10 0.00 12.89; F110 2.55 1.93 12.25; F113 1.54 -0.39 12.83; F114 -2.95 1.24 12.31; F116 -1.17 -1.19 12.41; F119 3.93 -0.08 12.29; F120 -0.45 1.57 12.42; Nb127 2.31 -0.61 15.40; Cl128 1.58 -2.69 14.90; Cl129 2.50 1.63 15.09; Cl130 4.48 -1.07 15.13; Cl131 2.11 -0.66 17.62; Cl132 -0.28 -0.01 15.09", "the surface after the step": "O73 1.15 1.00 10.21; O74 0.29 -1.51 10.22; O79 -1.49 0.50 10.20; O81 3.90 1.69 10.22; O88 3.08 -1.08 10.22; Al95 2.67 0.57 10.97; Al104 -1.60 0.28 13.23; F110 2.52 1.91 12.26; F114 -3.03 1.04 12.49; F116 -1.19 -1.16 12.46; F119 3.72 -0.15 12.32; F120 -0.61 1.42 12.44; Cl132 -1.71 0.22 15.28"}, "notes_on_the_results": {"doubts": ["By the surface after the step, Al104 has lost 3 further bonds and risen 1.8 Å. So this path also pulls that atom from its site, and says little about the step at a more open one.", "This path leaves the surface 1.72 eV above its lowest form, so its reaction energy, and any rise to its products, overstate what the exchange has to cost."]}, "run_times": ["search for a molecule's low forms with the learned potential OrbMol-v2, 2 runs (6 atoms): 14 to 24 s each on 8 vCPUs (AMD EPYC, Intel Xeon).", "search for the step's paths with the learned potential PET-MAD and D3(BJ) (132 atoms): 7,895 s on 16 vCPUs (AMD EPYC).", "r²SCAN+rVV10 relaxation, with the learned potential PET-MAD choosing the steps, 7 runs (126 to 132 atoms): 31 to 341 s each on 16 vCPUs (AMD EPYC, Intel Xeon).", "r²SCAN+rVV10 single point, with a search for lower electronic states, 11 runs (126 to 132 atoms): 44 to 596 s each on 16 vCPUs (AMD EPYC, Intel Xeon, Intel Xeon 6975P-C).", "r²SCAN+rVV10 relaxation of a molecule in the DFT code, with the learned potential PET-MAD choosing the steps, 3 runs (6 atoms): 22 to 47 s each on 8 vCPUs (AMD EPYC, Intel Xeon).", "r²SCAN+rVV10 single point of a molecule in the DFT code, with a search for lower electronic states, 6 runs (6 atoms): 46 to 120 s each on 8 vCPUs (AMD EPYC, Intel Xeon).", "r²SCAN+rVV10 search for saddles and their ends in the DFT code, with the learned potential PET-MAD choosing the steps (132 atoms): 5,299 s on 16 vCPUs (Intel Xeon).", "rev-vdW-DF2 single point of a molecule in the DFT code, with a search for lower electronic states, 4 runs (6 atoms): 18 to 49 s each on 8 vCPUs (AMD EPYC, Intel Xeon).", "RPBE single point of a molecule in the DFT code, with a search for lower electronic states, 4 runs (6 atoms): 19 to 26 s each on 8 vCPUs (AMD EPYC, Intel Xeon).", "HSE06-D3(BJ) single point of a molecule in the DFT code, with a search for lower electronic states, 2 runs (6 atoms): 21 to 22 s each on 8 vCPUs (AMD EPYC).", "ωB97M-V single point of a molecule in the DFT code, with a search for lower electronic states, 2 runs (6 atoms): 48 to 125 s each on 8 vCPUs (AMD EPYC, Intel Xeon).", "rev-vdW-DF2 single point, with a search for lower electronic states, 2 runs (126 atoms): 33 to 46 s each on 16 vCPUs (AMD EPYC).", "RPBE single point, with a search for lower electronic states, 2 runs (126 atoms): 21 to 27 s each on 16 vCPUs (AMD EPYC).", "HSE06-D3(BJ) single point, with a search for lower electronic states, 2 runs (126 atoms): 12 to 15 s each on one H200.", "ωB97M-V single point, with a search for lower electronic states, 2 runs (126 atoms): 25 to 28 s each on one H200.", "rev-vdW-DF2 single points on 3 structures in the DFT code, with a search for lower electronic states (132 atoms): 204 s on 16 vCPUs (Intel Xeon 6975P-C).", "RPBE single points on 3 structures in the DFT code, with a search for lower electronic states (132 atoms): 76 s on 16 vCPUs (AMD EPYC).", "HSE06-D3(BJ) single points on 3 structures in the DFT code, with a search for lower electronic states (132 atoms): 53 s on one H100.", "ωB97M-V single points on 3 structures in the DFT code, with a search for lower electronic states (132 atoms): 67 s on one H100.", "r²SCAN+rVV10 force constants by finite differences in the DFT code, 4 runs (126 to 132 atoms): 698 to 1,874 s each on 16 vCPUs (Intel Xeon).", "r²SCAN+rVV10 force constants by finite differences in the DFT code, 2 runs (6 atoms): 137 to 239 s each on 8 vCPUs (AMD EPYC, Intel Xeon).", "search for bound states with the learned potential PET-MAD and D3(BJ) (132 atoms): 346 s on 16 vCPUs (Intel Xeon).", "search for low forms with the learned potential PET-MAD and D3(BJ) (126 atoms): 1,350 s on 16 vCPUs (AMD EPYC).", "r²SCAN+rVV10 relaxation of a molecule in the DFT code, with the learned potential OrbMol-v2 choosing the steps, 3 runs (6 atoms): 25 to 32 s each on 16 vCPUs (AMD EPYC).", "HSE06-D3(BJ) single point of a molecule in the DFT code, with a search for lower electronic states, 2 runs (6 atoms): 12 to 18 s each on one H200.", "ωB97M-V single point of a molecule in the DFT code, with a search for lower electronic states, 2 runs (6 atoms): 17 to 22 s each on one H200."]}